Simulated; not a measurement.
{"formula": "La6Ge2RuS14", "space_group": "P3", "property": "band gap", "method": {"name": "HSE06, without phonons or spin–orbit coupling, but for the values that name the coupling", "program": "dft"}, "structure": {"cell": {"a": 10.315, "c": 5.864}, "sites": [["La", "3d", 0.0202, 0.4605, 0], ["La", "3d", 0.3117, 0.2078, 0.4952], ["Ge", "1a", 0, 0, 0.9176], ["Ge", "1b", "1/3", "2/3", 0.4128], ["Ru", "1c", "2/3", "1/3", 0.265], ["S", "1a", 0, 0, 0.289], ["S", "1b", "1/3", "2/3", 0.7844], ["S", "3d", 0.0799, 0.2266, 0.7713], ["S", "3d", 0.1902, 0.7502, 0.2666], ["S", "3d", 0.432, 0.2476, 0.0355], ["S", "3d", 0.513, 0.098, 0.4875]], "relaxed_in": "r²SCAN", "starting_structure": "a guess, made by putting other elements into another crystal's structure, and relaxing or resizing it with learned potentials"}, "values": {"band_gap_eV": 2.21, "gap_type": "direct", "valence_top_at": "M", "conduction_bottom_at": "M", "least_direct_gap_eV": 2.21, "band_gap_with_spin_orbit_eV": 2.2}, "ground_state": {"method": "r²SCAN", "program": "dft", "energy_above_hull_meV_per_atom": 0, "band_gap_eV": 1.49, "magnetic_order": "none"}, "notes_on_the_results": {"notes": ["The conduction bands are as low at K, to within 0.01 eV.", "The gap with spin–orbit coupling is HSE06's, less the 0.01 eV that the coupling takes from the gap in r²SCAN on this structure."], "on_the_method": {"known_error": "In our tests on 13 compounds of Ru, Rh or Os without moments, to which it gave under 2.3 eV, HSE06's gap was always wider than the measured one, by 0.35 eV on average."}}, "run_times": {"this_property": ["HSE06 single point with band energies (23 atoms, 36 k-points, bands at 3 k-points): 63 s on 32 vCPUs (AMD EPYC).", "r²SCAN+SOC single point with band energies (23 atoms, 24 k-points, with a search for the band edges over many further k-points): 2.5 min on 16 vCPUs (AMD EPYC).", "Together these used 74 vCPU-minutes.", "Of these, the runs added for a study of the band edges with spin–orbit coupling (methods run: r²SCAN+SOC) used 41 vCPU-minutes.", "A calculation may also rest on runs that weren't added for it."]}}